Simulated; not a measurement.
{"formula": "La5Sc4In4", "space_group": "I4/m", "property": "orbital make-up of the electronic states", "method": {"name": "r²SCAN, with Löwdin's projections of the states", "program": "our DFT code", "known_error": "In our tests on 61 crystals, our DFT code and VASP agreed within 0.05 eV on a centre and 1 point on a share nine times in ten, but another choice of orbitals often changes a share by 10 to 60% of itself, and typically moves a centre by 0.1 eV, or by 0.3 for an early metal's d and 0.7 for a metal's p."}, "notes": ["Our DFT code projects the states on free atoms' orbitals, made orthogonal by Löwdin's method, and our own script averages over energy, so counts and shares are approximate.", "A shell's centre is the mean energy of the middle 80% of its filled states, over all its element's atoms, and its marks are the means around their 10% and 90% points. Its count includes its share of the bonds, so a formally empty shell has one too.", "Energies are from the Fermi level, and states are counted down to −12 eV, or −17 for La 5d, Sc 3d, In 5s and In 5p. A shell may have gaps between its marks, so its centre is a mean and needn't be a level. Weight in a distant band can pull a mark far out, and the centre too.", "Densities of states are of both spins, and are converged to about 5%, except beside narrow peaks and in dips. Those at the Fermi level are averaged over about 0.1 eV, so beside a steep edge they take in its tail.", "The rest of the states lies in shells that aren't named, such as most elements' outer s, or in no orbital, as between the atoms. Most metals' empty p shells aren't projected on, so their neighbours' counts and shares take in part of that weight.", "The d shells of La and Sc are wide enough to take in part of the neighbours' states, so their weight in the filled states and at the Fermi level can be too high.", "The f shell of La is empty in the free atom, so its count is mixed in from other states, and its weight in the filled states and at the Fermi level depends much on the projection.", "These states are calculated without spin–orbit coupling, which would split In 5p.", "The remaining notes are on the crystal's structure and ground state.", "r²SCAN can give a metal moments that are too large, or that the real one lacks, and can choose the wrong order."], "values": {"filled_shells": {"La 5d": {"electrons_per_atom": 2.1, "centre_eV": -1.14, "lower_mark_eV": -4.1, "upper_mark_eV": -0.2}, "La 4f": {"electrons_per_atom": 0.1, "centre_eV": -0.75, "lower_mark_eV": -2.6, "upper_mark_eV": -0.2}, "Sc 3d": {"electrons_per_atom": 1.7, "centre_eV": -1.04, "lower_mark_eV": -3.2, "upper_mark_eV": -0.2}, "In 5s": {"electrons_per_atom": 1.2, "centre_eV": -5.42, "lower_mark_eV": -6.0, "upper_mark_eV": -3.8}, "In 5p": {"electrons_per_atom": 2.6, "centre_eV": -1.24, "lower_mark_eV": -2.5, "upper_mark_eV": -0.4}}, "states_at_the_fermi_level_per_eV_per_atom": 0.67, "mean_states_per_eV_per_atom_in_ranges_from_the_fermi_level": {"−1.5 to 0 eV": 1.08, "−0.3 to 0 eV": 0.78, "0 to 0.3 eV": 0.86, "0 to 1.5 eV": 1.31}, "shares_at_the_fermi_level_percent": {"La 5d": 44, "Sc 3d": 27, "In 5p": 14, "La 4f": 4, "In 5s": 1, "the rest": 9}, "states_at_the_fermi_level_per_eV_per_atom_of_its_element": {"La 5d": 0.78, "La 4f": 0.071, "Sc 3d": 0.6, "In 5s": 0.016, "In 5p": 0.31}}, "structure": {"cell": {"a": 13.035, "c": 4.739}, "sites": [["La", "2a", 0, 0, 0], ["La", "8h", 0.2948, 0.3664, 0], ["Sc", "8h", 0.1019, 0.5751, 0], ["In", "8h", 0.0568, 0.2555, 0]], "relaxed_in": "r²SCAN", "starting_structure": "a calculated one from the Alexandria database"}, "ground_state": {"method": "r²SCAN", "program": "our DFT code", "energy_above_hull_meV_per_atom": 40, "magnetic_order": "ferromagnetic"}, "notes_on_the_results": {"notes": ["Within 1.5 eV of the Fermi level the density of states, per eV and atom and averaged over about 0.1 eV, is highest (1.74) at the upper end of that range. Within 1.5 eV of the Fermi level it is lowest (0.53) at the lower end of that range."]}, "run_times": {"this_property": ["Our DFT code, r²SCAN single point with density of states (13 atoms, 8×8×8 k-mesh, 15×15×15 k-mesh for the density of states, spin-polarised): 7.7 min on 16 vCPUs (AMD EPYC).", "Our DFT code, r²SCAN single point with density of states (13 atoms, 12×12×12 k-mesh, 15×15×15 k-mesh for the density of states, spin-polarised): 25 min on 32 vCPUs (Intel Xeon).", "Our DFT code, r²SCAN single point with density of states, with its SCF unconverged (13 atoms, 12×12×12 k-mesh, 15×15×15 k-mesh for the density of states, spin-polarised): 21 min on 16 vCPUs (AMD EPYC).", "Together these used 21 vCPU-hours."]}}